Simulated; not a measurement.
{"formula": "BaSrLaBiO6", "space_group": "Pc", "property": "phonon spectrum", "method": {"name": "harmonic phonons by finite displacements in r²SCAN", "program": "The DFT code for the forces and phonopy 4.13 for the interpolation, with our own scripts for the force constants and sums", "known_error": "In our tests of r²SCAN on insulators without moments, the highest optical frequency at Γ, without any longitudinal shift, was typically 1.3% from the measured one (91 crystals) and the entropy at 298 K 1.2% (62), with nine in ten within about 6 and 4%, but one soft polar mode was 30% too low."}, "notes": ["The force constants are from frozen waves at 8 distinct wavevectors, on a superlattice that is at least 12 Å across.", "The LO–TO splitting is from Born charges and ε∞ found by perturbation theory with r²SCAN.", "The optical frequencies at Γ are without the shift of the longitudinal modes.", "The sums over the modes are given whether or not the crystal survives to each temperature, and leave out anharmonicity and thermal expansion.", "An instability between the calculated wavevectors could be missed, as could a weak one to a uniform strain.", "The Debye temperature is that of a Debye spectrum with the same mean frequency, and can lie far from the usual one, which rests on the sound waves.", "The dispersion's lines are in the reciprocal axes of the conventional cell, and run from Γ up to the wave that doubles the primitive cell. A point with * is interpolated, which is least sure for the lowest branches, and can make a real mode imaginary. At ζ = 0 the longitudinal modes have their shift for that direction.", "Wavevectors q are in the reciprocal axes of the conventional cell.", "The vibrations are calculated without spin–orbit coupling, which can shift them with such heavy atoms.", "The remaining notes are on the crystal's structure and ground state.", "The gap in r²SCAN is typically 20 to 30% too narrow, by our tests."], "structure": {"cell": {"a": 6.045, "b": 6.257, "c": 10.532, "beta": 124.62}, "sites": [["Ba", "2a", 0, 0.2166, 0], ["Sr", "2a", 0.2602, 0.2383, 0.7494], ["La", "2a", 0.5291, 0.3094, 0.4981], ["Bi", "2a", 0.7621, 0.2486, 0.2526], ["O", "2a", 0.1256, 0.2111, 0.4774], ["O", "2a", 0.4427, 0.3119, 0.0219], ["O", "2a", 0.5385, 0.0762, 0.3159], ["O", "2a", 0.6251, 0.4918, 0.8207], ["O", "2a", 0.8494, 0.0417, 0.6842], ["O", "2a", 0.9787, 0.456, 0.2049]], "relaxed_in": "r²SCAN", "starting_structure": "a calculated one from the Alexandria database"}, "values": {"has_imaginary_modes": false, "highest_frequency_cm-1": 601, "optical_frequencies_at_gamma_cm-1": [57, 69, 82, 84, 86, 87, 98, 98, 107, 108, 115, 116, 119, 137, 138, 147, 154, 160, 172, 176, 180, 186, 186, 189, 202, 214, 227, 234, 239, 248, 254, 260, 264, 287, 298, 304, 314, 315, 329, 342, 352, 356, 388, 390, 430, 445, 468, 474, 480, 487, 491, 497, 527, 528, 549, 595, 596], "highest_longitudinal_frequency_at_gamma_cm-1": 601, "frequencies_at_zone_boundary_cm-1": {"q = (0, 0, 1/2)": [41, 41, 50, 50, 69, 69, 84, 84, 92, 92, 106, 106, 113, 113, 128, 128, 141, 141, 148, 148, 158, 158, 175, 175, 194, 194, 195, 195, 224, 224, 236, 236, 249, 249, 267, 267, 298, 298, 311, 311, 339, 339, 353, 353, 382, 382, 418, 418, 458, 458, 477, 477, 491, 491, 524, 524, 560, 560, 597, 597], "q = (1/2, 0, 0)": [45, 56, 60, 68, 71, 74, 78, 82, 86, 88, 90, 98, 116, 118, 130, 136, 140, 144, 146, 149, 155, 156, 163, 173, 175, 188, 198, 199, 215, 221, 230, 232, 242, 248, 259, 268, 306, 311, 313, 314, 322, 332, 345, 345, 396, 400, 410, 436, 448, 465, 471, 484, 499, 499, 502, 506, 574, 582, 595, 598], "q = (0, 1/2, 1/2)": [46, 46, 62, 62, 68, 68, 79, 79, 90, 90, 102, 102, 121, 121, 137, 137, 140, 140, 153, 153, 163, 163, 168, 168, 182, 182, 198, 198, 212, 212, 235, 235, 247, 247, 279, 279, 302, 302, 319, 319, 327, 327, 347, 347, 383, 383, 420, 420, 458, 458, 478, 478, 490, 490, 521, 521, 574, 574, 596, 596], "q = (1/2, 1/2, 1/2)": [53, 53, 62, 62, 74, 74, 85, 85, 90, 90, 97, 97, 106, 106, 114, 114, 127, 127, 149, 149, 161, 161, 172, 172, 181, 181, 194, 194, 230, 230, 237, 237, 253, 253, 272, 272, 300, 300, 319, 319, 326, 326, 341, 341, 387, 387, 424, 424, 472, 472, 488, 488, 504, 504, 520, 520, 558, 558, 596, 596], "q = (1/2, 0, 1/2)": [54, 54, 64, 64, 71, 71, 78, 78, 89, 89, 100, 100, 112, 112, 124, 124, 138, 138, 144, 144, 165, 165, 172, 172, 181, 181, 197, 197, 215, 215, 239, 239, 248, 248, 259, 259, 308, 308, 311, 311, 331, 331, 339, 339, 398, 398, 426, 426, 462, 462, 480, 480, 496, 496, 501, 501, 580, 580, 595, 595], "q = (1/2, 1/2, 0)": [55, 57, 68, 70, 76, 78, 78, 85, 85, 91, 92, 94, 107, 110, 111, 111, 130, 132, 151, 158, 163, 164, 167, 174, 181, 184, 185, 193, 221, 227, 244, 244, 252, 259, 267, 271, 297, 300, 315, 323, 324, 332, 339, 342, 382, 392, 411, 436, 458, 478, 486, 492, 498, 509, 518, 521, 558, 560, 595, 599], "q = (0, 1/2, 0)": [56, 56, 64, 69, 70, 72, 75, 80, 88, 90, 94, 104, 107, 112, 131, 133, 135, 141, 150, 159, 161, 163, 174, 175, 181, 186, 194, 198, 214, 218, 235, 237, 240, 262, 275, 275, 298, 304, 312, 315, 330, 333, 339, 350, 376, 386, 418, 431, 453, 472, 474, 477, 489, 498, 516, 523, 568, 580, 593, 598]}, "dispersion_cm-1": {"(ζ, 0, 0)": {"ζ = 0": [0, 0, 0, 57, 77, 84, 85, 85, 90, 98, 99, 107, 109, 115, 119, 125, 137, 144, 147, 154, 161, 172, 180, 182, 186, 187, 194, 203, 214, 234, 237, 239, 249, 255, 260, 266, 287, 303, 313, 314, 329, 339, 352, 356, 388, 389, 403, 430, 447, 472, 474, 480, 488, 497, 514, 527, 549, 580, 596, 596], "ζ = 1/4*": [38, 44, 49, 63, 71, 73, 76, 81, 91, 94, 103, 107, 109, 113, 122, 130, 139, 140, 147, 152, 153, 159, 170, 180, 189, 191, 195, 199, 210, 231, 234, 242, 248, 250, 260, 260, 296, 304, 311, 312, 334, 335, 341, 349, 393, 397, 408, 431, 458, 464, 472, 479, 494, 497, 507, 512, 569, 578, 595, 597], "ζ = 1/2": [45, 56, 60, 68, 71, 74, 78, 82, 86, 88, 90, 98, 116, 118, 130, 136, 140, 144, 146, 149, 155, 156, 163, 173, 175, 188, 198, 199, 215, 221, 230, 232, 242, 248, 259, 268, 306, 311, 313, 314, 322, 332, 345, 345, 396, 400, 410, 436, 448, 465, 471, 484, 499, 499, 502, 506, 574, 582, 595, 598]}, "(0, ζ, 0)": {"ζ = 0": [0, 0, 0, 59, 69, 82, 85, 86, 87, 98, 98, 107, 108, 116, 116, 121, 138, 145, 150, 159, 160, 172, 176, 183, 186, 189, 192, 204, 214, 227, 238, 239, 248, 254, 264, 267, 298, 304, 308, 315, 324, 343, 350, 352, 381, 390, 402, 431, 445, 468, 475, 487, 489, 491, 523, 528, 549, 581, 595, 601], "ζ = 1/4*": [33, 37, 61, 63, 71, 75, 80, 84, 86, 96, 99, 102, 107, 114, 122, 126, 133, 144, 155, 158, 162, 169, 171, 180, 183, 185, 195, 204, 210, 223, 236, 240, 248, 259, 261, 276, 299, 307, 310, 312, 325, 335, 345, 354, 374, 389, 414, 430, 450, 469, 477, 480, 488, 496, 515, 528, 558, 581, 595, 599], "ζ = 1/2": [56, 56, 64, 69, 70, 72, 75, 80, 88, 90, 94, 104, 107, 112, 131, 133, 135, 141, 150, 159, 161, 163, 174, 175, 181, 186, 194, 198, 214, 218, 235, 237, 240, 262, 275, 275, 298, 304, 312, 315, 330, 333, 339, 350, 376, 386, 418, 431, 453, 472, 474, 477, 489, 498, 516, 523, 568, 580, 593, 598]}, "(0, 0, ζ)": {"ζ = 0": [0, 0, 0, 57, 78, 83, 84, 85, 88, 98, 98, 107, 112, 115, 119, 122, 137, 139, 147, 154, 169, 173, 176, 180, 186, 186, 202, 203, 214, 227, 234, 239, 253, 255, 260, 272, 287, 302, 314, 315, 329, 342, 352, 356, 386, 388, 393, 430, 450, 473, 474, 480, 489, 497, 522, 527, 549, 565, 596, 598], "ζ = 1/4*": [22, 25, 45, 53, 69, 73, 83, 87, 88, 98, 103, 109, 111, 116, 124, 126, 135, 140, 143, 157, 162, 166, 176, 178, 188, 188, 200, 200, 219, 226, 232, 243, 247, 254, 262, 271, 291, 302, 312, 314, 333, 341, 352, 355, 381, 386, 404, 427, 452, 468, 474, 480, 490, 494, 523, 525, 553, 564, 597, 597], "ζ = 1/2": [41, 41, 50, 50, 69, 69, 84, 84, 92, 92, 106, 106, 113, 113, 128, 128, 141, 141, 148, 148, 158, 158, 175, 175, 194, 194, 195, 195, 224, 224, 236, 236, 249, 249, 267, 267, 298, 298, 311, 311, 339, 339, 353, 353, 382, 382, 418, 418, 458, 458, 477, 477, 491, 491, 524, 524, 560, 560, 597, 597]}}, "density_of_states": {"bin_width_cm-1": 40, "percent_of_modes": [1, 11, 13, 10, 12, 6, 8, 7, 7, 3, 3, 5, 7, 2, 6]}, "mean_frequency_cm-1": 263, "mean_frequency_by_element_cm-1": {"Ba": 100, "Sr": 158, "La": 122, "Bi": 159, "O": 348}, "debye_temperature_of_the_mean_frequency_K": 504, "widest_gap_cm-1": 20, "branch_groups": [{"branches": 36, "range_cm-1": [0, 280], "kinetic_energy_percent": {"O": 36, "Ba": 16, "Sr": 16, "La": 16, "Bi": 15}}, {"branches": 8, "range_cm-1": [287, 356], "kinetic_energy_percent": {"O": 93}}, {"branches": 4, "range_cm-1": [374, 436], "kinetic_energy_percent": {"O": 96}}, {"branches": 8, "range_cm-1": [445, 529], "kinetic_energy_percent": {"O": 97}}, {"branches": 4, "range_cm-1": [549, 601], "kinetic_energy_percent": {"O": 97}}], "zero_point_energy_meV_per_atom": 48.9, "vibrational_free_energy_meV_per_atom": {"50 K": 48, "100 K": 46, "200 K": 31, "298 K": 8, "600 K": -103, "1000 K": -307}, "vibrational_entropy_J_per_K_mol_atoms": {"50 K": 2.8, "100 K": 8.4, "200 K": 18.7, "298 K": 26.6, "600 K": 42.5, "1000 K": 54.9}, "isochoric_heat_capacity_J_per_K_mol_atoms": {"50 K": 5.3, "100 K": 11.3, "200 K": 18.2, "298 K": 21.2, "600 K": 23.9, "1000 K": 24.5}, "isochoric_specific_heat_at_298_K_J_per_g_K": 0.317, "mean_on_site_force_constant_N_per_m": {"Ba": 103, "Sr": 149, "La": 162, "Bi": 458, "O": 134}, "rms_displacement_along_one_axis_at_298_K_Å": {"Ba": 0.094, "Sr": 0.081, "La": 0.086, "Bi": 0.064, "O": 0.107}, "rms_displacement_along_one_axis_at_0_K_Å": {"Ba": 0.038, "Sr": 0.038, "La": 0.036, "Bi": 0.027, "O": 0.063}, "rms_displacement_by_axis_at_298_K_Å": {"Ba": {"a": 0.094, "b": 0.092, "c": 0.096}, "Sr": {"a": 0.082, "b": 0.077, "c": 0.086}, "La": {"a": 0.085, "b": 0.08, "c": 0.082}, "Bi": {"a": 0.064, "b": 0.062, "c": 0.063}, "O": {"a": 0.105, "b": 0.103, "c": 0.105}}}, "ground_state": {"method": "r²SCAN", "program": "dft", "energy_above_hull_meV_per_atom": 24, "magnetic_order": "none"}, "notes_on_the_results": {"notes": ["The zone's boundary is listed only where a wave doubles the cell. The softest mode there has 24% of its kinetic energy on Bi, 24% on Ba, 20% on La, 20% on O and 13% on Sr. O moves furthest.", "The remaining notes are on the crystal's structure and ground state.", "Another structure of this formula, one from the Materials Project in space group P-1, lies 13 meV per atom below the crystal."]}, "run_times": {"this_property": ["r²SCAN single point (20 atoms, 64 k-points): 49 s on 4 vCPUs (Intel Xeon).", "r²SCAN single point, 270 runs: from 7 s (20 atoms, 64 k-points) to 1.8 min (40 atoms, 32 k-points) on 16 vCPUs, summing to 2.8 h.", "r²SCAN DFPT permittivity and Born charges with their ground state (20 atoms, 54 k-points, further k-points of its own for the field's response): 40 s on 16 vCPUs (Intel Xeon).", "phonopy, phonon spectrum and thermal properties from given force constants (20 atoms): 7 s on 4 vCPUs (AMD EPYC).", "phonopy, phonon density of states from given force constants (20 atoms): 4 s on 4 vCPUs (AMD EPYC).", "phonopy, phonon dispersion from given force constants (20 atoms): 2 s on 4 vCPUs (AMD EPYC).", "Together these used 44 vCPU-hours."]}}